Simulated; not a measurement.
{"formula": "La2CrSbO7", "space_group": "Imma", "property": "band gap", "method": {"name": "HSE06, without phonons or spin–orbit coupling, but for the values that name the coupling", "program": "dft", "known_error": "In our tests on 44 magnetic insulators of 3d metals, HSE06 missed the measured gap, mostly an edge of absorption, by 0.7 eV on average, and was usually too wide."}, "notes": ["The least direct gap is taken within one spin.", "Excitations within a partly filled d shell can absorb light far below this gap.", "That is with the moments along c, and is only an estimate, since a magnet's band edges may be other states in the two methods.", "Coordinates of k are in the reciprocal axes of the conventional cell.", "The remaining notes are on the crystal's structure and ground state.", "r²SCAN+U can choose the wrong magnetic order, or give one to a crystal that really has none."], "caution": "The crystal's structure or ground state is in some doubt; see the notes after the results.", "values": {"band_gap_eV": 3.2, "gap_type": "indirect", "valence_top_at": "zone-boundary point k = (0, 0, 1)", "conduction_bottom_at": "Γ", "least_direct_gap_eV": 3.71, "least_direct_gap_at": "Γ", "band_gap_with_spin_orbit_eV": 3.2, "sizes_of_the_largest_moments_within_atomic_spheres_μB": {"Cr": 2.55}}, "structure": {"cell": {"a": 7.464, "b": 7.478, "c": 10.488}, "sites": [["La", "4a", 0, 0, 0], ["La", "4c", 0.25, 0.25, 0.25], ["Cr", "4d", 0.25, 0.25, 0.75], ["Sb", "4b", 0, 0, 0.5], ["O", "4e", 0, 0.25, 0.1276], ["O", "4e", 0, 0.25, 0.4263], ["O", "4e", 0, 0.25, 0.8315], ["O", "16j", 0.1956, 0.0454, 0.6248]], "relaxed_in": "r²SCAN+U (U = 1 eV on Cr)", "starting_structure": "a guess, made by putting other elements into another crystal's structure, and relaxing or resizing it with learned potentials"}, "ground_state": {"method": "r²SCAN+U", "program": "dft", "energy_above_hull_meV_per_atom": 30, "band_gap_eV": 1.94, "band_gap_with_spin_orbit_eV": 1.95, "magnetic_order": "ferromagnetic", "kind_of_order_is_decided_in_this_method": false}, "notes_on_the_results": {"notes": ["Both edges belong to the majority spin.", "Spin–orbit coupling doesn't change the gap in r²SCAN+U on this structure, and so is taken not to change HSE06's.", "The remaining notes are on the crystal's structure and ground state.", "The magnetic order is undecided, since the lowest states are too close to rank with confidence.", "The gap depends on the order: in r²SCAN+U and on the same k-points, another state, with opposed spins and no net moment, has a gap that is 0.15 eV wider."]}, "run_times": {"this_property": ["HSE06 single point with band energies (22 atoms, 3×3×3 k-mesh, bands at 4 k-points, spin-polarised): 61 s on 16 vCPUs (AMD EPYC)."]}}